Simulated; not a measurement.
{"material": "amorphous As₂₇Ge₂₇S₂₆Se₂₀", "nominal_atomic_percent": {"As": 27.0, "Ge": 27.0, "S": 26.0, "Se": 20.0}, "how_its_cells_were_made": "A learned potential (a NEP) cooled 6 melts of about 100 atoms (starting temperature 1200 K) at 0.7 K/ps, under 0.3 GPa, and another, PET-MAD, annealed them. VASP, in r²SCAN+rVV10 without spin, then relaxed each glass's atoms and volume at 0 K. The melts were cooled under a load, which was chosen to bring six trial glasses near their measured densities. So fast a quench leaves more disorder than a real glass has, and the composition may really crystallise or unmix.", "cell": "Number 2 of 6. One cell's values scatter about the glass's.", "atoms_in_the_cell": {"As": 28, "Ge": 28, "S": 27, "Se": 21}, "structure": {"method": "A learned potential's quench, last relaxed in r²SCAN+rVV10 by our DFT code.", "cubic_cell_side_angstrom": 13.971, "positions_angstrom": {"As": [[13.47, 6.26, 13.52], [6.73, 2.68, 4.35], [11.64, 4.73, 12.74], [1.94, 4.45, 4.25], [4.93, 0.9, 0.58], [0.35, 8.12, 9.95], [9.89, 0.89, 5.69], [4.75, 5.97, 3.7], [4.79, 8.91, 0.91], [5.24, 11.15, 13.88], [4.67, 2.61, 5.75], [3.84, 4.95, 5.79], [7.31, 8.0, 7.62], [11.9, 11.64, 1.62], [6.32, 6.5, 11.61], [8.68, 8.09, 9.72], [8.24, 4.87, 11.72], [11.49, 10.73, 10.18], [7.03, 5.07, 3.85], [13.85, 10.51, 9.5], [9.35, 5.7, 9.63], [7.43, 10.34, 12.91], [7.03, 8.08, 0.1], [2.98, 12.65, 3.17], [9.7, 6.15, 13.3], [11.7, 5.47, 10.37], [9.63, 10.21, 6.44], [2.63, 7.96, 10.9]], "Ge": [[13.31, 8.23, 12.15], [4.37, 13.27, 6.88], [6.74, 12.1, 1.6], [1.45, 0.46, 4.25], [1.3, 2.49, 11.51], [5.49, 5.66, 9.43], [3.35, 10.1, 9.82], [0.68, 11.4, 11.64], [10.87, 6.2, 6.38], [3.03, 10.22, 7.21], [0.24, 10.78, 1.48], [13.65, 6.7, 2.81], [11.86, 10.3, 5.24], [8.8, 13.63, 8.61], [10.44, 1.69, 9.99], [6.14, 11.6, 9.1], [0.35, 3.45, 5.81], [1.0, 9.53, 3.53], [6.03, 9.1, 3.03], [2.14, 4.24, 8.7], [11.63, 3.98, 3.18], [10.51, 9.2, 8.51], [9.33, 4.83, 1.4], [4.91, 3.15, 11.7], [12.13, 13.26, 3.47], [3.1, 2.32, 3.81], [13.91, 8.95, 5.85], [13.02, 0.74, 12.13]], "S": [[0.19, 0.97, 10.25], [6.75, 5.8, 7.56], [3.0, 10.54, 3.9], [13.59, 0.93, 2.98], [6.59, 0.34, 2.01], [13.06, 12.57, 12.73], [5.19, 13.55, 9.16], [11.95, 7.61, 7.86], [1.73, 7.55, 2.67], [12.63, 12.42, 5.47], [0.22, 2.12, 13.43], [0.24, 4.87, 7.53], [10.29, 5.77, 3.22], [5.39, 3.43, 9.53], [11.04, 13.89, 8.73], [1.18, 4.57, 10.87], [8.24, 1.57, 9.63], [2.26, 12.36, 7.25], [12.94, 6.96, 4.91], [12.08, 3.33, 5.27], [8.29, 11.76, 9.71], [7.14, 4.59, 1.63], [10.4, 2.84, 1.7], [0.77, 9.71, 13.29], [5.55, 9.88, 10.41], [3.32, 1.6, 11.73], [5.2, 7.95, 4.76]], "Se": [[5.54, 10.88, 6.9], [6.5, 1.94, 12.99], [10.71, 1.23, 12.29], [8.76, 11.63, 0.47], [13.7, 4.42, 2.11], [9.87, 0.06, 3.43], [2.85, 12.05, 11.27], [1.79, 12.58, 1.11], [6.56, 11.27, 3.81], [12.3, 7.69, 1.13], [8.65, 2.96, 5.8], [8.97, 7.97, 5.74], [10.89, 10.03, 3.05], [8.08, 8.17, 2.25], [0.91, 1.22, 6.5], [11.81, 3.4, 9.11], [11.16, 9.19, 12.03], [4.07, 2.9, 1.69], [8.11, 13.39, 6.39], [4.54, 5.29, 12.69], [3.32, 6.7, 8.85]]}}, "density": {"method": "The volume that VASP's r²SCAN+rVV10 gave after the learned potential's quench.", "known_error": "It was about 4% under the measured density in 32 chalcogenide glasses and films.", "g_per_cm3": 4.05}, "thermal_conductivity": {"method": "Calculated by the harmonic theory of Allen and Feldman, in r²SCAN+rVV10 without spin, by our plane-wave PAW DFT code. That relaxed the cell's atoms again at its volume, to 0.003 eV/Å, and found its force constants by perturbation theory, at 300 eV and Γ. They were interpolated to 4×4×4 wavevectors, with the long-ranged forces of the Born charges. A mode's diffusivity sums its couplings to the others by the heat flux, and we gave that sum's delta function a Gaussian's standard deviation of 0.5 meV, which is four spacings of the lower half of the modes. The modes have Bose–Einstein statistics, and the structure is frozen at every temperature. Anharmonicity, the long free paths of sound waves, any electrons' heat and a film's interfaces are left out.", "known_error": "It usually reads low, and it failed its check on changes. For about 35 chalcogenide glasses and films at room temperature, it gave a median of about 0.75 of the measured value, and 0.6 to 1.15 for eight in ten. Most bulk selenides read about 0.7, as did Ge₂Sb₂Te₅, the best-measured film, while one laboratory's films and two Te-rich glasses mostly read high. It followed the changes among bulk Ge–Ga–Se glasses, but among like tellurides it did worse than assuming none. Other temperatures are unchecked, and many such glasses soften or crystallise below 600 K.", "at_300_k_w_per_m_k": 0.177, "along_x_y_and_z_at_300_k_w_per_m_k": [0.188, 0.188, 0.153], "by_temperature_w_per_m_k": {"100 K": 0.154, "150 K": 0.166, "200 K": 0.172, "250 K": 0.175, "300 K": 0.177, "400 K": 0.178, "500 K": 0.179, "600 K": 0.18}}, "dielectric_response": {"method": "Perturbation theory in r²SCAN+rVV10 by our DFT code, on one shifted k-point, with the ions' part from the harmonic modes at Γ. One soft mode can dominate that part in a cell.", "known_error": "These weren't checked against measurements, and defect levels in a quenched cell's gap can inflate them. In 99 chalcogenide cells the electronic constant was a median 6% above that of a method in VASP, and the static one 9%.", "electronic_dielectric_constant": 7.97, "static_dielectric_constant": 10.8, "mean_born_charges_e": {"As": 0.42, "Ge": 2.2, "S": -1.75, "Se": -1.25}}, "run_times": ["r²SCAN+rVV10 relaxation, perturbation theory with a field and Allen–Feldman sums in our DFT code (104 atoms): 829 s on 16 vCPUs (AMD EPYC)."]}